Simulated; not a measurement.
{"series": "The ions of TaOₙF, in the gas", "what_changes": "the number of O ligands, n", "about": "These values are gathered from the members' own records, and the series may have further members that aren't given here. A pair of members is compared in the methods that have both. The methods disagree on it if two put it in opposite orders, each by more than any stated margin, and it's otherwise too close to tell if one is within that margin. Signs are counted likewise. A percentage is null where the mean size is within the margin. Agreement between methods doesn't show that they're right.", "quantities": [{"quantity": "the vertical ionisation energy, in eV", "methods_and_checks": ["Single points in PySCF, in a triple-zeta basis with diffuse functions (quadruple zeta for CCSD(T)), on ωB97X-D3(BJ) structures, with a shared spin–orbit shift and, unless the value is vertical, zero-point energy. A member may never have been made. The check that follows covers only the members that are marked as within it. On 24 measured vertical ionisation energies of transition metals' compounds (d⁰ and d¹⁰ halides and oxides, metallocenes and two carbonyls), ωB97M-V is off by a mean of 0.22 eV (2.3%), which passes the limit of 5% that was set beforehand, as do its trends."], "members": [{"member": "TaF", "note": "The spin–orbit shift, which is only rough for a transition metal's ions, is 0.18 eV for this value. In the reference determinant of CCSD(T), TaF is a mixture of spins (⟨S²⟩ is 2.16, against 2.00 for a pure triplet), which makes CCSD(T) and B2GP-PLYP-D3(BJ) less sure.", "ωB97M-V": 7.79, "PBE0-D3(BJ)": 7.51, "r²SCAN-D4": 7.38, "B2GP-PLYP-D3(BJ)": 7.62, "CCSD(T)": 7.75}, {"member": "TaOF", "note": "In ωB97M-V, TaOF is a mixture of spins (⟨S²⟩ is 0.41, against 0.00 for a pure singlet), and no energy is corrected for that.", "ωB97M-V": 8.34, "PBE0-D3(BJ)": 8.26, "r²SCAN-D4": 8.21, "B2GP-PLYP-D3(BJ)": 8.13, "CCSD(T)": 8.24}, {"member": "TaO2F", "note": "In the reference determinant of B2GP-PLYP-D3(BJ), TaO2F⁺ at the neutral's structure is a mixture of spins (⟨S²⟩ is 0.91, against 0.75 for a pure doublet), which makes B2GP-PLYP-D3(BJ) less sure.", "ωB97M-V": 10.88, "PBE0-D3(BJ)": 10.7, "r²SCAN-D4": 10.6, "B2GP-PLYP-D3(BJ)": 11.16, "CCSD(T)": 10.91}], "agreement": {"margin": 0.05, "all methods": {"on_each_member's_sign": {"agree": 3, "disagree": 0}, "on_each_pair's_order": {"agree": 3, "disagree": 0}}, "PBE0-D3(BJ) against ωB97M-V": {"on_each_member's_sign": {"agree": 3, "disagree": 0}, "on_each_pair's_order": {"agree": 3, "disagree": 0}, "mean_difference": -0.18, "mean_absolute_difference_as_percent_of_the_mean_size": 2.0, "mean_absolute_difference_in_changes_between_members_as_percent_of_their_mean_size": 6.5}, "r²SCAN-D4 against ωB97M-V": {"on_each_member's_sign": {"agree": 3, "disagree": 0}, "on_each_pair's_order": {"agree": 3, "disagree": 0}, "mean_difference": -0.273, "mean_absolute_difference_as_percent_of_the_mean_size": 3.0, "mean_absolute_difference_in_changes_between_members_as_percent_of_their_mean_size": 9.1}, "B2GP-PLYP-D3(BJ) against ωB97M-V": {"on_each_member's_sign": {"agree": 3, "disagree": 0}, "on_each_pair's_order": {"agree": 3, "disagree": 0}, "mean_difference": -0.0333, "mean_absolute_difference_as_percent_of_the_mean_size": 2.4, "mean_absolute_difference_in_changes_between_members_as_percent_of_their_mean_size": 15.9}, "CCSD(T) against ωB97M-V": {"on_each_member's_sign": {"agree": 3, "disagree": 0}, "on_each_pair's_order": {"agree": 3, "disagree": 0}, "mean_difference": -0.0367, "mean_absolute_difference_as_percent_of_the_mean_size": 0.6, "mean_absolute_difference_in_changes_between_members_as_percent_of_their_mean_size": 4.2}}}, {"quantity": "the adiabatic ionisation energy, in eV", "methods_and_checks": ["Single points in PySCF, in a triple-zeta basis with diffuse functions (quadruple zeta for CCSD(T)), on ωB97X-D3(BJ) structures, with a shared spin–orbit shift and, unless the value is vertical, zero-point energy. A member may never have been made. Each ion has the lowest form that any start reached. Other isomers weren't searched for, and may lie lower. The check that follows covers only the members that are marked as within it. On 23 measured adiabatic ionisation energies of transition metals' compounds (small oxides, carbonyls, Cp compounds and three monofluorides), ωB97M-V is off by a mean of 0.22 eV (2.9%), which passes the limit of 5% that was set beforehand, as do its trends."], "members": [{"member": "TaF", "note": "The spin–orbit shift, which is only rough for a transition metal's ions, is 0.19 eV for this value. In the reference determinant of CCSD(T), TaF is a mixture of spins (⟨S²⟩ is 2.16, against 2.00 for a pure triplet), which makes CCSD(T) and B2GP-PLYP-D3(BJ) less sure.", "ωB97M-V": 7.74, "PBE0-D3(BJ)": 7.45, "r²SCAN-D4": 7.33, "B2GP-PLYP-D3(BJ)": 7.58, "CCSD(T)": 7.72}, {"member": "TaOF", "note": "In ωB97M-V, TaOF is a mixture of spins (⟨S²⟩ is 0.41, against 0.00 for a pure singlet), and no energy is corrected for that.", "ωB97M-V": 8.23, "PBE0-D3(BJ)": 8.12, "r²SCAN-D4": 8.09, "B2GP-PLYP-D3(BJ)": 8.04, "CCSD(T)": 8.17}, {"member": "TaO2F", "ωB97M-V": 10.55, "PBE0-D3(BJ)": 10.41, "r²SCAN-D4": 10.33, "B2GP-PLYP-D3(BJ)": 10.7, "CCSD(T)": 10.61}], "agreement": {"margin": 0.05, "all methods": {"on_each_member's_sign": {"agree": 3, "disagree": 0}, "on_each_pair's_order": {"agree": 3, "disagree": 0}}, "PBE0-D3(BJ) against ωB97M-V": {"on_each_member's_sign": {"agree": 3, "disagree": 0}, "on_each_pair's_order": {"agree": 3, "disagree": 0}, "mean_difference": -0.18, "mean_absolute_difference_as_percent_of_the_mean_size": 2.0, "mean_absolute_difference_in_changes_between_members_as_percent_of_their_mean_size": 6.4}, "r²SCAN-D4 against ωB97M-V": {"on_each_member's_sign": {"agree": 3, "disagree": 0}, "on_each_pair's_order": {"agree": 3, "disagree": 0}, "mean_difference": -0.257, "mean_absolute_difference_as_percent_of_the_mean_size": 2.9, "mean_absolute_difference_in_changes_between_members_as_percent_of_their_mean_size": 9.6}, "B2GP-PLYP-D3(BJ) against ωB97M-V": {"on_each_member's_sign": {"agree": 3, "disagree": 0}, "on_each_pair's_order": {"agree": 3, "disagree": 0}, "mean_difference": -0.0667, "mean_absolute_difference_as_percent_of_the_mean_size": 1.9, "mean_absolute_difference_in_changes_between_members_as_percent_of_their_mean_size": 12.1}, "CCSD(T) against ωB97M-V": {"on_each_member's_sign": {"agree": 3, "disagree": 0}, "on_each_pair's_order": {"agree": 3, "disagree": 0}, "mean_difference": -0.00667, "mean_absolute_difference_as_percent_of_the_mean_size": 0.5, "mean_absolute_difference_in_changes_between_members_as_percent_of_their_mean_size": 4.3}}}, {"quantity": "the adiabatic electron affinity, in eV", "methods_and_checks": ["Single points in PySCF, in a triple-zeta basis with diffuse functions (quadruple zeta for CCSD(T)), on ωB97X-D3(BJ) structures, with a shared spin–orbit shift and, unless the value is vertical, zero-point energy. A member may never have been made. Each ion has the lowest form that any start reached. Other isomers weren't searched for, and may lie lower. The check that follows covers only the members that are marked as within it. On 36 measured adiabatic electron affinities of transition metals' compounds (mostly oxides and carbonyls, with only two halides), ωB97M-V is off by a mean of 0.20 eV (9.8%), which passes the limit of 12% that was set beforehand, as do its trends."], "members": [{"member": "TaF", "note": "The spin–orbit shift, which is only rough for a transition metal's ions, is 0.14 eV for this value. In the reference determinant of CCSD(T), TaF is a mixture of spins (⟨S²⟩ is 2.16, against 2.00 for a pure triplet), which makes CCSD(T) and B2GP-PLYP-D3(BJ) less sure.", "ωB97M-V": 0.55, "PBE0-D3(BJ)": 0.7, "r²SCAN-D4": 0.79, "B2GP-PLYP-D3(BJ)": 0.55, "CCSD(T)": 0.57}, {"member": "TaOF", "note": "In ωB97M-V, TaOF is a mixture of spins (⟨S²⟩ is 0.41, against 0.00 for a pure singlet), and no energy is corrected for that.", "ωB97M-V": 1.67, "PBE0-D3(BJ)": 1.59, "r²SCAN-D4": 1.56, "B2GP-PLYP-D3(BJ)": 1.65, "CCSD(T)": 1.69}, {"member": "TaO2F", "ωB97M-V": 2.69, "PBE0-D3(BJ)": 2.68, "r²SCAN-D4": 2.67, "B2GP-PLYP-D3(BJ)": 2.62, "CCSD(T)": 2.69}], "agreement": {"margin": 0.05, "all methods": {"on_each_member's_sign": {"agree": 3, "disagree": 0}, "on_each_pair's_order": {"agree": 3, "disagree": 0}}, "PBE0-D3(BJ) against ωB97M-V": {"on_each_member's_sign": {"agree": 3, "disagree": 0}, "on_each_pair's_order": {"agree": 3, "disagree": 0}, "mean_difference": 0.02, "mean_absolute_difference_as_percent_of_the_mean_size": 4.9, "mean_absolute_difference_in_changes_between_members_as_percent_of_their_mean_size": 10.7}, "r²SCAN-D4 against ωB97M-V": {"on_each_member's_sign": {"agree": 3, "disagree": 0}, "on_each_pair's_order": {"agree": 3, "disagree": 0}, "mean_difference": 0.0367, "mean_absolute_difference_as_percent_of_the_mean_size": 7.5, "mean_absolute_difference_in_changes_between_members_as_percent_of_their_mean_size": 16.4}, "B2GP-PLYP-D3(BJ) against ωB97M-V": {"on_each_member's_sign": {"agree": 3, "disagree": 0}, "on_each_pair's_order": {"agree": 3, "disagree": 0}, "mean_difference": -0.03, "mean_absolute_difference_as_percent_of_the_mean_size": 1.8, "mean_absolute_difference_in_changes_between_members_as_percent_of_their_mean_size": 3.3}, "CCSD(T) against ωB97M-V": {"on_each_member's_sign": {"agree": 3, "disagree": 0}, "on_each_pair's_order": {"agree": 3, "disagree": 0}, "mean_difference": 0.0133, "mean_absolute_difference_as_percent_of_the_mean_size": 0.8, "mean_absolute_difference_in_changes_between_members_as_percent_of_their_mean_size": 0.9}}}, {"quantity": "the peak of the total cross section for ionisation by electrons, in Å²", "methods_and_checks": ["The binary-encounter-Bethe (BEB) model, on PySCF's Hartree–Fock orbitals with its threshold moved to DFT's ionisation energy, or on G₀W₀'s levels from ωB97X-D3(BJ). Both have core potentials beyond Ne. On 1 measured peak cross section of a transition metal's compound, BEB on Hartree–Fock's levels is off by 0.30 Å² (2.0%), but that is too few to judge."], "members": [{"member": "TaF", "note": "In the reference determinant of CCSD(T), TaF is a mixture of spins (⟨S²⟩ is 2.16, against 2.00 for a pure triplet), which makes CCSD(T) and B2GP-PLYP-D3(BJ) less sure.", "BEB on Hartree–Fock's levels": 6.29, "BEB on G₀W₀'s levels": 7.67}, {"member": "TaOF", "note": "In ωB97M-V, TaOF is a mixture of spins (⟨S²⟩ is 0.41, against 0.00 for a pure singlet), and no energy is corrected for that.", "BEB on Hartree–Fock's levels": 6.85, "BEB on G₀W₀'s levels": 7.74}, {"member": "TaO2F", "BEB on Hartree–Fock's levels": 7.63, "BEB on G₀W₀'s levels": 8.96}], "agreement": {"BEB on G₀W₀'s levels against BEB on Hartree–Fock's levels": {"on_each_member's_sign": {"agree": 3, "disagree": 0}, "on_each_pair's_order": {"agree": 3, "disagree": 0}, "mean_difference": 1.2, "mean_absolute_difference_as_percent_of_the_mean_size": 17.3, "mean_absolute_difference_in_changes_between_members_as_percent_of_their_mean_size": 36.6}}}, {"quantity": "the mean static electronic polarisability, in Å³", "methods_and_checks": ["ωB97M-V without its VV10 term, in PySCF, with all electrons in x2c-TZVPPall and diffuse functions. The polarisability is the electronic part alone, from the dipole in small static fields. The check that follows covers only the members that are marked as within it. On 16 measured polarisabilities (of hydrides, halides, three metallocenes and OsO4), ωB97M-V is off by a mean of 0.31 Å³ (3.6%), which passes the limit of 6% that was set beforehand, as do its trends."], "members": [{"member": "TaF", "note": "In the reference determinant of CCSD(T), TaF is a mixture of spins (⟨S²⟩ is 2.16, against 2.00 for a pure triplet), which makes CCSD(T) and B2GP-PLYP-D3(BJ) less sure.", "ωB97M-V": 10.8}, {"member": "TaOF", "note": "In ωB97M-V, TaOF is a mixture of spins (⟨S²⟩ is 0.41, against 0.00 for a pure singlet), and no energy is corrected for that.", "ωB97M-V": 9.05}, {"member": "TaO2F", "ωB97M-V": 5.99}]}]}